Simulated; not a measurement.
{"formula": "BiMnSe2Br", "space_group": "Pnma", "property": "orbital make-up of the electronic states", "method": {"name": "r²SCAN+rVV10, with Löwdin's projections of the states", "program": "our DFT code", "known_error": "In our tests on 61 crystals, our DFT code and VASP agreed within 0.05 eV on a centre and 1 point on a share nine times in ten, but another choice of orbitals often changes a share by 10 to 60% of itself, and typically moves a centre by 0.1 eV, or by 0.3 for an early metal's d and 0.7 for a metal's p."}, "notes": ["Our DFT code projects the states on free atoms' orbitals, made orthogonal by Löwdin's method, and our own script averages over energy, so counts and shares are approximate.", "A shell's centre is the mean energy of the middle 80% of its filled states, over all its element's atoms, and its marks are the means around their 10% and 90% points. Its count includes its share of the bonds, so a formally empty shell has one too.", "The shares of the highest filled and the lowest empty state are means over any states that are degenerate with them. Those within 0.3 eV can differ, since a flatter band nearby can outweigh that state.", "The rest of the states lies in shells that aren't named, such as most elements' outer s, or in no orbital, as between the atoms. Most metals' empty p shells aren't projected on, so their neighbours' counts and shares take in part of that weight.", "These states are calculated without spin–orbit coupling, which would split Bi 6p, Br 4p and Se 4p.", "The remaining notes are on the crystal's structure and ground state.", "Without spin–orbit coupling, the gap in r²SCAN+rVV10 of a compound of Pb, Bi or Po can be far wider than the real one, as it is in PbTe and Bi₂Te₃.", "With spin–orbit coupling a gap in r²SCAN+rVV10 is usually too narrow, so it needn't be nearer the real one than the gap without.", "r²SCAN+rVV10 can choose the wrong magnetic order, or give one to a crystal that really has none."], "caution": "The crystal's structure or ground state is in some doubt; see the notes after the results.", "values": {"filled_shells": {"Bi 6s": {"electrons_per_atom": 1.9, "centre_eV": -10.46, "lower_mark_eV": -13.8, "upper_mark_eV": -4.8}, "Bi 6p": {"electrons_per_atom": 2.3, "centre_eV": null, "lower_mark_eV": null, "upper_mark_eV": -1.5}, "Mn 3d": {"electrons_per_atom": 5.3, "centre_eV": -2.78, "lower_mark_eV": -4.0, "upper_mark_eV": -0.9}, "Se 4p": {"electrons_per_atom": 4.7, "centre_eV": -2.57, "lower_mark_eV": -4.9, "upper_mark_eV": -0.6}, "Br 4p": {"electrons_per_atom": 5.6, "centre_eV": -2.91, "lower_mark_eV": -4.5, "upper_mark_eV": -1.3}}, "shares_within_0.3_eV_of_the_valence_band_top_percent": {"Se 4p": 56, "Mn 3d": 27, "Br 4p": 11, "Bi 6p": 2, "Bi 6s": 1, "the rest": 3}, "shares_within_0.3_eV_of_the_conduction_band_bottom_percent": {"Bi 6p": 55, "Se 4p": 16, "Mn 3d": 14, "Br 4p": 2, "Bi 6s": 1, "the rest": 12}, "shares_of_the_highest_filled_state_percent": {"Se 4p": 60, "Mn 3d": 22, "Br 4p": 12, "Bi 6s": 2, "Bi 6p": 2, "the rest": 2}, "shares_of_the_lowest_empty_state_percent": {"Bi 6p": 67, "Se 4p": 9, "Br 4p": 3, "Mn 3d": 2, "Bi 6s": 1, "the rest": 19}}, "structure": {"cell": {"a": 9.868, "b": 4.022, "c": 12.853}, "sites": [["Bi", "4c", 0.1968, 0.25, 0.0318], ["Mn", "4c", 0.4943, 0.25, 0.76], ["Se", "4c", 0.2487, 0.25, 0.6792], ["Se", "4c", 0.445, 0.25, 0.3814], ["Br", "4c", 0.067, 0.25, 0.3897]], "relaxed_in": "r²SCAN+rVV10", "starting_structure": "a calculated one from the Open Quantum Materials Database"}, "ground_state": {"method": "r²SCAN+rVV10", "program": "our DFT code", "energy_above_hull_meV_per_atom": 0, "magnetic_order": "antiferromagnetic"}, "notes_on_the_results": {"notes": ["Part of Bi 6p lies far down, among the s bands, which pull its lower mark down to −10.9 eV, and can pull its centre too, which comes out at −3.89 eV, so neither is given as a value.", "Energies are from the valence-band top, and states are counted down to −12 eV, or −17 for Bi 6s, Bi 6p, Se 4p and Br 4p. A shell may have gaps between its marks, so its centre is a mean and needn't be a level. Weight in a distant band can pull a mark far out, and the centre too.", "The remaining notes are on the crystal's structure and ground state.", "The ground state's band edges weren't searched for again with spin–orbit coupling, so its gap with that may be too wide."]}, "run_times": {"this_property": ["Our DFT code, r²SCAN+rVV10 single point with density of states (40 atoms, 3×3×3 k-mesh, 210-point k-mesh for the density of states, spin-polarised): 5.0 min on 16 vCPUs (AMD EPYC)."]}}